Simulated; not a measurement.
{"series": "Core levels of the products of the adsorption of SiH2Cl2 on hexagonal La₂O₃(0001)", "what_changes": "how the surface is ended", "about": "These values are gathered from the members' own records, and the series may have further members that aren't given here. A pair of members is compared in the methods that have both. The methods disagree on it if two put it in opposite orders, each by more than any stated margin, and it's otherwise too close to tell if one is within that margin. Signs are counted likewise. A percentage is null where the mean size is within the margin. Agreement between methods doesn't show that they're right.", "quantities": [{"quantity": "Si 2p3/2 binding energy from the clean face's vacuum level, in eV", "methods_and_checks": ["Plane-wave PAW DFT in VASP 6.6.1, as the difference of total energies with and without a core hole, corrected on a surface for the hole's periodic images. Each functional takes the same structure, which r²SCAN+rVV10 in our DFT code relaxed, mostly from a learned potential's proposal. Each element's binding energies are tied to one measured line, so the functionals' agreement on their size shows little, and it's their changes between members that test them. The runs have a frozen core, and on our test molecules r²SCAN's 2p shifts of Al, Si, P and S were on average 6 to 7% larger than all-electron PySCF's, by up to 0.6 eV, and some metals' were off by as large a share or more. A small shift whose initial- and final-state parts nearly cancel can be off by a larger one. A member with unlike atoms of an element gives the sort that its note names. Unless the quantity names an element, that atom can be of another element from one member to the next, as the one that binds comes first. Outside metals each face has its own zero, its vacuum level, so a change of binding energy between faces includes that of their potentials, and spectra wouldn't show it as it stands. Members can differ in their site and coverage, and their own records have the known errors."], "members": [{"member": "bare hexagonal La₂O₃(0001)", "note": "2p3/2 of Si in ClH2Si, bonded to 2 H and Cl, and to O of the surface; its own record has a doubt; its sort is unchecked against measurements. Its energy was slow to settle, as La₂O₃'s is without a hole too.", "r²SCAN": 106.46, "HSE06": 106.56, "PBEsol": 106.31}, {"member": "hydroxylated hexagonal La₂O₃(0001), with 10.0 OH per nm²", "note": "2p3/2 of Si in SiH2, bonded to 2 H, and to 2 O of the surface; its own record has a doubt; its sort is unchecked against measurements. Its energy was slow to settle, as La₂O₃'s is without a hole too.", "r²SCAN": 106.26, "HSE06": 106.33, "PBEsol": 106.07}], "agreement": {"margin": 0.1, "all methods": {"on_each_member's_sign": {"agree": 2, "disagree": 0}, "on_each_pair's_order": {"agree": 1, "disagree": 0}}, "HSE06 against r²SCAN": {"on_each_member's_sign": {"agree": 2, "disagree": 0}, "on_each_pair's_order": {"agree": 1, "disagree": 0}, "mean_difference": 0.085, "mean_absolute_difference_as_percent_of_the_mean_size": 0.1, "mean_absolute_difference_in_changes_between_members_as_percent_of_their_mean_size": 15.0}, "PBEsol against r²SCAN": {"on_each_member's_sign": {"agree": 2, "disagree": 0}, "on_each_pair's_order": {"agree": 1, "disagree": 0}, "mean_difference": -0.17, "mean_absolute_difference_as_percent_of_the_mean_size": 0.2, "mean_absolute_difference_in_changes_between_members_as_percent_of_their_mean_size": 20.0}}}, {"quantity": "shift from free SiH2Cl2's Si bonded to 2 H and 2 Cl, in eV", "methods_and_checks": ["Plane-wave PAW DFT in VASP 6.6.1, as the difference of total energies with and without a core hole, corrected on a surface for the hole's periodic images. Each functional takes the same structure, which r²SCAN+rVV10 in our DFT code relaxed, mostly from a learned potential's proposal. Each element's binding energies are tied to one measured line, so the functionals' agreement on their size shows little, and it's their changes between members that test them. The runs have a frozen core, and on our test molecules r²SCAN's 2p shifts of Al, Si, P and S were on average 6 to 7% larger than all-electron PySCF's, by up to 0.6 eV, and some metals' were off by as large a share or more. A small shift whose initial- and final-state parts nearly cancel can be off by a larger one. A member with unlike atoms of an element gives the sort that its note names. Unless the quantity names an element, that atom can be of another element from one member to the next, as the one that binds comes first. Outside metals each face has its own zero, its vacuum level, so a change of binding energy between faces includes that of their potentials, and spectra wouldn't show it as it stands. Members can differ in their site and coverage, and their own records have the known errors."], "members": [{"member": "bare hexagonal La₂O₃(0001)", "note": "2p3/2 of Si in ClH2Si, bonded to 2 H and Cl, and to O of the surface; counted from free SiH2Cl2's Si bonded to 2 H and 2 Cl; its own record has a doubt; its sort is unchecked against measurements. Its energy was slow to settle, as La₂O₃'s is without a hole too.", "r²SCAN": -2.38, "HSE06": -2.32, "PBEsol": -2.42}, {"member": "hydroxylated hexagonal La₂O₃(0001), with 10.0 OH per nm²", "note": "2p3/2 of Si in SiH2, bonded to 2 H, and to 2 O of the surface; counted from free SiH2Cl2's Si bonded to 2 H and 2 Cl; its own record has a doubt; its sort is unchecked against measurements. Its energy was slow to settle, as La₂O₃'s is without a hole too.", "r²SCAN": -2.58, "HSE06": -2.55, "PBEsol": -2.66}], "agreement": {"margin": 0.1, "all methods": {"on_each_member's_sign": {"agree": 2, "disagree": 0}, "on_each_pair's_order": {"agree": 1, "disagree": 0}}, "HSE06 against r²SCAN": {"on_each_member's_sign": {"agree": 2, "disagree": 0}, "on_each_pair's_order": {"agree": 1, "disagree": 0}, "mean_difference": 0.045, "mean_absolute_difference_as_percent_of_the_mean_size": 1.8, "mean_absolute_difference_in_changes_between_members_as_percent_of_their_mean_size": 15.0}, "PBEsol against r²SCAN": {"on_each_member's_sign": {"agree": 2, "disagree": 0}, "on_each_pair's_order": {"agree": 1, "disagree": 0}, "mean_difference": -0.06, "mean_absolute_difference_as_percent_of_the_mean_size": 2.4, "mean_absolute_difference_in_changes_between_members_as_percent_of_their_mean_size": 20.0}}}, {"quantity": "Cl 2p3/2 binding energy from the clean face's vacuum level, in eV", "methods_and_checks": ["Plane-wave PAW DFT in VASP 6.6.1, as the difference of total energies with and without a core hole, corrected on a surface for the hole's periodic images. Each functional takes the same structure, which r²SCAN+rVV10 in our DFT code relaxed, mostly from a learned potential's proposal. Each element's binding energies are tied to one measured line, so the functionals' agreement on their size shows little, and it's their changes between members that test them. The runs have a frozen core, and on our test molecules r²SCAN's 2p shifts of Al, Si, P and S were on average 6 to 7% larger than all-electron PySCF's, by up to 0.6 eV, and some metals' were off by as large a share or more. A small shift whose initial- and final-state parts nearly cancel can be off by a larger one. A member with unlike atoms of an element gives the sort that its note names. Unless the quantity names an element, that atom can be of another element from one member to the next, as the one that binds comes first. Outside metals each face has its own zero, its vacuum level, so a change of binding energy between faces includes that of their potentials, and spectra wouldn't show it as it stands. Members can differ in their site and coverage, and their own records have the known errors."], "members": [{"member": "bare hexagonal La₂O₃(0001)", "note": "2p3/2 of Cl, bonded to 2 La of the surface; its own record has a doubt; its sort is unchecked against measurements. Its energy was slow to settle, as La₂O₃'s is without a hole too.", "r²SCAN": 202.41, "HSE06": 202.44, "PBEsol": 202.49}, {"member": "hydroxylated hexagonal La₂O₃(0001), with 10.0 OH per nm²", "note": "2p3/2 of Cl, bonded to La of the surface; its own record has a doubt; its sort is unchecked against measurements. Its energy was slow to settle, as La₂O₃'s is without a hole too.", "r²SCAN": 201.83, "HSE06": 201.81, "PBEsol": 201.93}], "agreement": {"margin": 0.1, "all methods": {"on_each_member's_sign": {"agree": 2, "disagree": 0}, "on_each_pair's_order": {"agree": 1, "disagree": 0}}, "HSE06 against r²SCAN": {"on_each_member's_sign": {"agree": 2, "disagree": 0}, "on_each_pair's_order": {"agree": 1, "disagree": 0}, "mean_difference": 0.005, "mean_absolute_difference_as_percent_of_the_mean_size": 0.0, "mean_absolute_difference_in_changes_between_members_as_percent_of_their_mean_size": 8.6}, "PBEsol against r²SCAN": {"on_each_member's_sign": {"agree": 2, "disagree": 0}, "on_each_pair's_order": {"agree": 1, "disagree": 0}, "mean_difference": 0.09, "mean_absolute_difference_as_percent_of_the_mean_size": 0.0, "mean_absolute_difference_in_changes_between_members_as_percent_of_their_mean_size": 3.4}}}, {"quantity": "shift from free SiH2Cl2's Cl bonded to Si, in eV", "methods_and_checks": ["Plane-wave PAW DFT in VASP 6.6.1, as the difference of total energies with and without a core hole, corrected on a surface for the hole's periodic images. Each functional takes the same structure, which r²SCAN+rVV10 in our DFT code relaxed, mostly from a learned potential's proposal. Each element's binding energies are tied to one measured line, so the functionals' agreement on their size shows little, and it's their changes between members that test them. The runs have a frozen core, and on our test molecules r²SCAN's 2p shifts of Al, Si, P and S were on average 6 to 7% larger than all-electron PySCF's, by up to 0.6 eV, and some metals' were off by as large a share or more. A small shift whose initial- and final-state parts nearly cancel can be off by a larger one. A member with unlike atoms of an element gives the sort that its note names. Unless the quantity names an element, that atom can be of another element from one member to the next, as the one that binds comes first. Outside metals each face has its own zero, its vacuum level, so a change of binding energy between faces includes that of their potentials, and spectra wouldn't show it as it stands. Members can differ in their site and coverage, and their own records have the known errors."], "members": [{"member": "bare hexagonal La₂O₃(0001)", "note": "2p3/2 of Cl, bonded to 2 La of the surface; counted from free SiH2Cl2's Cl bonded to Si; its own record has a doubt; its sort is unchecked against measurements. Its energy was slow to settle, as La₂O₃'s is without a hole too.", "r²SCAN": -4.04, "HSE06": -4.0, "PBEsol": -3.97}, {"member": "hydroxylated hexagonal La₂O₃(0001), with 10.0 OH per nm²", "note": "2p3/2 of Cl, bonded to La of the surface; counted from free SiH2Cl2's Cl bonded to Si; its own record has a doubt; its sort is unchecked against measurements. Its energy was slow to settle, as La₂O₃'s is without a hole too.", "r²SCAN": -4.63, "HSE06": -4.63, "PBEsol": -4.53}], "agreement": {"margin": 0.1, "all methods": {"on_each_member's_sign": {"agree": 2, "disagree": 0}, "on_each_pair's_order": {"agree": 1, "disagree": 0}}, "HSE06 against r²SCAN": {"on_each_member's_sign": {"agree": 2, "disagree": 0}, "on_each_pair's_order": {"agree": 1, "disagree": 0}, "mean_difference": 0.02, "mean_absolute_difference_as_percent_of_the_mean_size": 0.5, "mean_absolute_difference_in_changes_between_members_as_percent_of_their_mean_size": 6.8}, "PBEsol against r²SCAN": {"on_each_member's_sign": {"agree": 2, "disagree": 0}, "on_each_pair's_order": {"agree": 1, "disagree": 0}, "mean_difference": 0.085, "mean_absolute_difference_as_percent_of_the_mean_size": 2.0, "mean_absolute_difference_in_changes_between_members_as_percent_of_their_mean_size": 5.1}}}, {"quantity": "shift from the substrate's own line, of a surface atom that the species has changed, in eV", "methods_and_checks": ["Plane-wave PAW DFT in VASP 6.6.1, as the difference of total energies with and without a core hole, corrected on a surface for the hole's periodic images. Each functional takes the same structure, which r²SCAN+rVV10 in our DFT code relaxed, mostly from a learned potential's proposal. Each element's binding energies are tied to one measured line, so the functionals' agreement on their size shows little, and it's their changes between members that test them. The runs have a frozen core, and on our test molecules r²SCAN's 2p shifts of Al, Si, P and S were on average 6 to 7% larger than all-electron PySCF's, by up to 0.6 eV, and some metals' were off by as large a share or more. A small shift whose initial- and final-state parts nearly cancel can be off by a larger one. A member with unlike atoms of an element gives the sort that its note names. Unless the quantity names an element, that atom can be of another element from one member to the next, as the one that binds comes first. Outside metals each face has its own zero, its vacuum level, so a change of binding energy between faces includes that of their potentials, and spectra wouldn't show it as it stands. Members can differ in their site and coverage, and their own records have the known errors."], "members": [{"member": "bare hexagonal La₂O₃(0001)", "note": "1s of surface O bonded to 3 La, and to Si of the species; its own record has a doubt; its sort is unchecked against measurements. Its energy was slow to settle, as La₂O₃'s is without a hole too.", "r²SCAN": 2.37, "HSE06": 2.43, "PBEsol": 2.15}, {"member": "hydroxylated hexagonal La₂O₃(0001), with 10.0 OH per nm²", "note": "1s of surface O bonded to H and 2 La, and to Si of the species; its own record has a doubt; its sort is unchecked against measurements. Its energy was slow to settle, as La₂O₃'s is without a hole too.", "r²SCAN": 4.47, "HSE06": 4.52, "PBEsol": 4.12}], "agreement": {"margin": 0.1, "all methods": {"on_each_member's_sign": {"agree": 2, "disagree": 0}, "on_each_pair's_order": {"agree": 1, "disagree": 0}}, "HSE06 against r²SCAN": {"on_each_member's_sign": {"agree": 2, "disagree": 0}, "on_each_pair's_order": {"agree": 1, "disagree": 0}, "mean_difference": 0.055, "mean_absolute_difference_as_percent_of_the_mean_size": 1.6, "mean_absolute_difference_in_changes_between_members_as_percent_of_their_mean_size": 0.5}, "PBEsol against r²SCAN": {"on_each_member's_sign": {"agree": 2, "disagree": 0}, "on_each_pair's_order": {"agree": 1, "disagree": 0}, "mean_difference": -0.285, "mean_absolute_difference_as_percent_of_the_mean_size": 8.3, "mean_absolute_difference_in_changes_between_members_as_percent_of_their_mean_size": 6.2}}}]}